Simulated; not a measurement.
{"formula": "RbKS", "space_group": "Pnma", "property": "point defect", "of": {"defect": "K vacancy"}, "method": {"name": "HSE06 supercell at one k-point, with the atoms held where r²SCAN+rVV10 left them after a search in PBEsol, and corrected for its size", "program": "VASP 6.6.1, with our DFT code for the band gap and the permittivities, and pydefect 0.10.1 for the correction", "known_error": "This sort of defect wasn't checked systematically, but donors' levels deeper than 0.1 eV were 0.3 eV from measured ones on average, and anion vacancies' 0.5 eV; it binds localised holes less deeply than our study in r²SCAN, by up to 2 eV in the widest gaps."}, "notes": ["Charges from +1 to −1 were calculated, in a supercell of 48 atoms whose images lie 12.4 Å apart. There, at one mean-value k-point, away from Γ, VASP relaxed five defect structures with PBEsol, and then, with r²SCAN+rVV10, the best at each charge that the defect held. A relaxation stops, often at its first step in the second functional, once it is predicted to gain under 4 meV more in the first or 8 meV in the second, and that gain is counted. One that runs out of steps may have up to 50 meV left. The size correction (after Kumagai and Oba) uses a static permittivity of 7.3 to 8.0 by axis.", "The remaining notes are on the crystal's structure and ground state.", "The gap in r²SCAN+rVV10 is typically 20 to 30% too narrow, by our tests."], "caution": "Some of these results are doubtful; see the notes after them.", "structure": {"cell": {"a": 8.135, "b": 4.977, "c": 9.38}, "sites": [["Rb", "4c", 0.0209, 0.25, 0.1821], ["K", "4c", 0.1502, 0.25, 0.576], ["S", "4c", 0.2635, 0.25, 0.8923]], "relaxed_in": "r²SCAN+rVV10", "starting_structure": "a calculated one from the Materials Project"}, "values": {"host_band_gap_eV": 3.41, "stable_charges": [0, -1], "further_charges_may_be_stable": true, "transition_levels": [{"charges": "0/-1", "above_valence_band_eV": null, "below_conduction_band_eV": null}]}, "ground_state": {"method": "r²SCAN+rVV10", "program": "our DFT code", "energy_above_hull_meV_per_atom": 0, "magnetic_order": "none"}, "notes_on_the_results": {"notes": ["VASP then ran HSE06 on two of the defect's structures and on the perfect cell, with the atoms held. Those are the states that were stable in r²SCAN or might become so, and the hybrid hasn't tested any other charge. The valence-band top is the perfect cell's highest level, moved by r²SCAN's step from its k-point to the true top, and the gap of 3.4 eV is HSE06's by our DFT code.", "As the Fermi level rises through the gap, the defect's charge goes from 0 to −1. (0/−1) isn't settled: at a charge of 0, the study in r²SCAN, with self-interaction taken out, traps its hole, and the hybrid binds it less than that study does, and by under 0.6 eV if at all, on a structure from that study. It isn't known whether the defect can turn positive.", "Counting from the valence-band top, the study from r²SCAN+rVV10's energies, in the same gap, has (0/−1) at 0.96 eV. That study's energy at a charge of 0 isn't plain r²SCAN's, whose self-interaction tends to spread a carrier. The trapped hole's energy is taken from its orbital, as calculated in the same structure without that carrier.", "At a charge of −1, its 4 nearest S (at first 3.11 to 3.16 Å away) move about 0.15 Å outwards, its 4 nearest Rb (at first 3.64 to 3.79 Å away) move about 0.3 Å inwards, and its 2 nearest K (at first 3.77 Å away) move about 0.15 Å inwards.", "With self-interaction taken out, the study in r²SCAN traps a hole 0.96 eV from the valence-band top, at a charge of 0. Methods can differ by half an eV or more on such a carrier, even on one structure.", "These further numbers aren't settled. A state at a charge of 0 isn't counted, since a carrier is bound less than in r²SCAN with its self-interaction taken out. If it is counted, then by HSE06's own states, at 0 and −1, (0/−1) lies 0.32 eV above the valence-band top.", "No starting structure put a second hole into the first one's distortion, so a state with two may lie lower than any here, which would deepen its level or add one.", "HSE06 often makes so wide a gap too narrow, by a few tenths of an eV or, in the widest, by over 2 eV, so levels may lie further from one edge or both than is given, and one just inside the true gap may be missed.", "The remaining notes are on the crystal's structure and ground state.", "Learned potentials relaxed some other structures of this formula and put them higher, and DFT didn't calculate them, so one may still be lower."]}, "run_times": {"this_property": ["Our DFT code, r²SCAN single point, 2 runs (12 atoms): 12 s (24 k-points) and 26 s (108 k-points) on 4 vCPUs (AMD EPYC).", "Our DFT code, r²SCAN single point with band energies (12 atoms, 24 k-points, bands at 54 k-points): 8 s on 16 vCPUs (AMD EPYC).", "Our DFT code, r²SCAN single point with band energies (12 atoms, 24 k-points, bands at 4 k-points): 13 s on 4 vCPUs (AMD EPYC).", "Our DFT code, HSE06 single point (12 atoms, 45 k-points): 69 s on 16 vCPUs (AMD EPYC).", "Our DFT code, r²SCAN single point with band energies (12 atoms, 54 k-points, bands at 4 k-points): 10 s on 4 vCPUs (AMD EPYC).", "Our DFT code, r²SCAN DFPT Γ-point phonons, permittivity and Born charges with their ground state (12 atoms, 54 k-points, further k-points of its own for the field's response): 37 s on 16 vCPUs (AMD EPYC).", "pydefect, finite-size charge corrections, 11 runs: 2 to 3 s each on 4 vCPUs (AMD EPYC), summing to 23 s.", "Its runs, timed or not, include those on the perfect crystal, and the semilocal search for the defect's structures."]}}